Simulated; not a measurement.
{"formula": "Hf5TaRu6", "space_group": "Immm", "property": "Mössbauer parameters", "of": {"nucleus": "99Ru"}, "method": {"name": "r²SCAN", "program": "dft", "known_error": "In our tests its isomer shifts missed 11 measured ones by 0.06 mm/s on average, of a range of 1.9."}, "notes": ["The parameters are for atoms at rest. Velocities are for the γ ray of 89.4 keV. The coupling is eQVzz, for the excited level's tabulated quadrupole moment Q of +231 mb (Stone, IAEA, INDC(NDS)-0833, 2021). A site's number counts its element's sites in the structure's order.", "The isomer shift is against Ru metal, from the density at the nucleus by a straight line that is fitted to the measured shifts of 11 sites. Four of those are complex ions, which we calculated in salts of our own choice. We haven't compared this nucleus's calculated couplings with measured ones.", "Spin–orbit coupling is left out, which can move the gradients at and beside Hf and Ta. In our tests it moved some heavy elements' by next to nothing, and Bi's in Bi₂Se₃ by over half."], "values": {"sites": {"Ru1": {"isomer_shift_mm_per_s": -0.09, "quadrupole_coupling_mm_per_s": -0.08, "Vzz_1e21_V_per_m2": -1.02, "asymmetry": 0.53, "Vzz_axis": "along a"}, "Ru2": {"isomer_shift_mm_per_s": -0.09, "quadrupole_coupling_mm_per_s": -0.06, "Vzz_1e21_V_per_m2": -0.71, "asymmetry": 0.3, "Vzz_axis": "at 17° to its shortest bond (to Ta)"}}, "mean_isomer_shift_mm_per_s": -0.09}, "structure": {"cell": {"a": 4.548, "b": 6.431, "c": 13.642}, "sites": [["Hf", "2a", 0, 0, 0], ["Hf", "4i", 0, 0, 0.334], ["Hf", "4j", 0.5, 0, 0.1669], ["Ta", "2d", 0.5, 0, 0.5], ["Ru", "4h", 0, 0.2456, 0.5], ["Ru", "8l", 0, 0.2523, 0.1647]], "relaxed_in": "r²SCAN", "starting_structure": "a guess, made by putting other elements into another crystal's structure, and relaxing or resizing it with learned potentials"}, "ground_state": {"method": "r²SCAN", "program": "dft", "energy_above_hull_meV_per_atom": 12, "magnetic_order": "none"}, "notes_on_the_results": {"notes": ["By Löwdin's projections, Ru1's d orbitals hold 7.39 electrons, and dxy + dx²−y² − (dxz + dyz)/2 − dz² is +0.03, with z along the axis of Vzz; Ru2's d orbitals hold 7.41 electrons, and dxy + dx²−y² − (dxz + dyz)/2 − dz² is +0.03, with z along the axis of Vzz. These counts move charge from anions to cations, so they compare only between sites with like neighbours, and to about 0.03 electron. A positive imbalance makes Vzz more positive, but uneven p orbitals, which aren't counted, often outweigh it."]}, "run_times": {"this_property": ["r²SCAN single point with electric field gradients, 2 runs (12 atoms): 21 s (480 k-points) and 25 s (960 k-points) on 16 vCPUs.", "r²SCAN single point (12 atoms, 480 k-points): 22 s on 16 vCPUs (AMD EPYC).", "Together these used 18 vCPU-minutes."]}}